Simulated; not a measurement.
{"material": "Pt(001) on In₂O₃(11−20) (corundum structure)", "family": "metal films on oxides and halides", "design": {"metal": "Pt(001)", "substrate": "rh-In2O3(11-20)"}, "interface": "Pt(001) on In₂O₃(11−20) (corundum structure)", "metal_structure": "fcc", "model": "A clean film on a clean face, at 0 K. It is strained to a common cell with at least six of its atoms to a layer, and never to a smaller one or a multiple of that, even where the two lattices match, so it usually meets the face at many different sites. The work of adhesion is the work to part them, or twice the metal's surface energy if that is less. The contact angle follows from it by the Young–Dupré equation.", "method": "r²SCAN+rVV10 with PAW at 450 eV, in the DFT code. The learned potential PET-MAD searched for the face's reconstruction and the film's placing, and DFT relaxed the lowest that it found, with the ceramic's lower half held and the film's outer layers rigid. There is no dipole correction. Each material's crystal and surface energy, and an insulator's band edges, were calculated once beforehand, and aren't among this design's timed runs.", "check_against_measurements": {"summary": "The work of adhesion was compared with published wetting, mostly read at second hand (Harding 1970, Ogino 1973, Li 1992, Gladkikh 2015, and others). Nearly all is of liquid drops, whose works were divided by 0.78, the median ratio of the liquids' measured tensions to the calculated surface energies. On 46 pairs, changes were 0.73 J/m² off, against 0.84 for predicting none, but changes of substrate alone were no better than predicting none, and Fe, Co and Ni on silica came out about 1 J/m² too low. So the least change is supported only for a change of metal. A single contact angle, fitted to all pairs, does better, at 0.60. Pairs that reacted in the laboratory were left out, though some are allowed here, such as Ti on MgO. The angle was not scored, and the height and the barrier are unchecked. Three pairs that were found later, on Y₂O₃ and BaTiO₃, were missed by 0.4 to 0.6 J/m², and leave those figures nearly as they are. Only 16 of the listed crystals were compared, so the rest are unchecked, as are films of Sb, Bi and compounds.", "properties": {"work of adhesion": {"bar": "missed, with an error in a change of 0.73 J/m² where at most 0.45 was allowed, and 73% of signs right where 80% were needed", "least_change_taken_as_resolved": "0.8 J/m²"}}, "failed": {"a work of adhesion's change between two substrates": "an error in a change of 0.68 J/m², against a bar of 0.45 and 0.60 for predicting no change"}}, "warnings": ["A barrier below about 1 eV may be no barrier at all, since r²SCAN's Fermi level stops near its own conduction edge, which lies up to 0.8 eV below HSE06's."], "caution": "Some of these results are doubtful; see the notes after them.", "work_of_adhesion_J_per_m2": 1.77, "work_to_part_J_per_m2": 1.77, "work_to_part_before_sides_relax_J_per_m2": 2.7, "work_to_part_by_PET_MAD_J_per_m2": 1.2, "given_back_as_sides_relax_J_per_m2": {"film": 0.2, "ceramic": 0.74}, "contact_angle_degrees": 107, "metal_surface_energy_J_per_m2": 2.5, "ceramic_surface_energy_mean_of_both_faces_J_per_m2": 1.7, "first_layer_above_highest_ceramic_atom_angstrom": 1.34, "first_layer_to_nearest_ceramic_atom": {"Pt–O": {"least_angstrom": 2.1, "mean_angstrom": 2.49, "film_atoms": 12, "film_atoms_near_the_least": 8, "near_means_within_angstrom": 0.35}, "Pt–In": {"least_angstrom": 2.66, "mean_angstrom": 2.96, "film_atoms": 12, "film_atoms_near_the_least": 6, "near_means_within_angstrom": 0.35}}, "in_the_top_angstrom_of_a_cell_of_the_bare_face": "3 O and 4 In", "area_angstrom2": 92.0, "film_principal_strains": [0.0364, -0.0405], "angle_as_laid_between_film_shortest_in_plane_bond_and_face_shortest_repeat_degrees": 44.0, "k_mesh": [3, 2, 1], "electron_barrier_with_HSE06_edges_eV": -0.06, "ceramic_HSE06_gap_on_its_mesh_eV": 2.8, "barrier_range_over_the_middle_atoms_eV": 0.81, "barrier_definition": "The bulk's HSE06 conduction edge, lined up on the electrostatic potential at the slab's middle atoms, less the slab's r²SCAN+rVV10 Fermi level. The range is the span of those atoms' line-ups. That span is between single sites of a thin, relaxed slab, and isn't the mean's error. In 173 test designs the innermost atoms alone moved the mean by at most about 0.25 eV.", "bulk_HSE06_and_r2SCAN_edges_seconds_on_16_CPUs": 55, "structure_relaxed_by_PET_MAD": {"cell_angstrom": [[-7.975, 0.0, 0.0], [-0.794, -11.529, 0.0], [0.0, 0.0, 26.115]], "elements": ["O", "O", "O", "O", "O", "O", "In", "In", "In", "In", "In", "In", "In", "In", "O", "O", "O", "O", "O", "O", "O", "O", "O", "O", "O", "O", "In", "In", "In", "In", "In", "In", "In", "In", "O", "O", "O", "O", "O", "O", "O", "O", "O", "O", "O", "O", "In", "In", "In", "In", "In", "In", "In", "In", "O", "O", "O", "O", "O", "O", "Pt", "Pt", "Pt", "Pt", "Pt", "Pt", "Pt", "Pt", "Pt", "Pt", "Pt", "Pt", "Pt", "Pt", "Pt", "Pt", "Pt", "Pt", "Pt", "Pt", "Pt", "Pt", "Pt", "Pt", "Pt", "Pt", "Pt", "Pt", "Pt", "Pt", "Pt", "Pt", "Pt", "Pt", "Pt", "Pt", "Pt", "Pt", "Pt", "Pt", "Pt", "Pt", "Pt", "Pt", "Pt", "Pt", "Pt", "Pt"], "positions_angstrom": [[-3.454, -5.822, 5.5], [-3.057, -0.058, 5.5], [-5.086, -3.127, 5.596], [-5.483, -8.891, 5.596], [-7.729, -1.881, 5.654], [-8.126, -7.645, 5.654], [-3.36, -3.998, 6.477], [-3.757, -9.762, 6.477], [-1.286, -0.846, 6.415], [-1.683, -6.61, 6.415], [-4.784, -1.184, 6.22], [-5.181, -6.949, 6.22], [-7.089, -3.662, 6.447], [-7.486, -9.426, 6.447], [-3.059, -2.055, 7.247], [-3.456, -7.819, 7.247], [-1.174, -4.437, 6.888], [-1.571, -10.202, 6.888], [-6.25, -5.526, 7.271], [-6.647, -11.291, 7.271], [-6.17, -2.822, 8.182], [-6.567, -8.587, 8.182], [-0.895, -0.872, 8.562], [-1.292, -6.637, 8.562], [-3.508, -4.905, 8.458], [-3.905, -10.669, 8.458], [-6.923, -1.238, 9.194], [-7.32, -7.002, 9.194], [-5.437, -4.527, 9.194], [-5.834, -10.291, 9.194], [-1.45, -4.527, 9.194], [-1.847, -10.291, 9.194], [-2.935, -1.238, 9.194], [-3.333, -7.002, 9.194], [-7.458, -4.843, 9.844], [-7.875, -10.641, 9.957], [-4.862, -0.936, 9.953], [-5.267, -6.664, 10.006], [-2.056, -2.875, 10.26], [-2.668, -8.7, 10.352], [-2.426, -5.871, 10.852], [-2.014, -0.119, 10.97], [-5.186, -4.033, 11.295], [-5.631, -9.633, 11.235], [-7.146, -1.498, 11.39], [-7.637, -7.126, 11.34], [-3.217, -4.678, 12.331], [-3.784, -10.326, 12.224], [-1.201, -1.9, 11.999], [-1.635, -7.589, 11.89], [-5.088, -2.011, 11.839], [-5.654, -7.64, 11.87], [-7.135, -4.858, 11.923], [-7.507, -10.797, 12.08], [-3.185, -2.595, 12.68], [-4.089, -8.208, 13.134], [-0.912, -4.095, 12.632], [-1.225, -9.542, 12.615], [-5.982, -5.985, 13.268], [-5.574, -11.72, 12.805], [-6.772, -2.981, 14.663], [-10.694, -2.749, 14.698], [-8.975, -4.904, 14.614], [-7.203, -6.92, 14.706], [-12.767, -4.842, 14.642], [-10.821, -6.703, 14.141], [-9.29, -8.843, 14.583], [-7.417, -10.697, 14.797], [-13.301, -8.841, 14.773], [-11.339, -10.708, 14.828], [-8.62, -1.027, 14.564], [-12.765, -1.048, 14.71], [-6.721, -1.092, 16.709], [-10.661, -1.053, 16.747], [-8.829, -2.985, 16.639], [-6.927, -4.895, 16.643], [-12.781, -2.946, 16.624], [-10.936, -4.9, 16.622], [-9.083, -6.808, 16.558], [-7.194, -8.718, 16.682], [-13.006, -6.785, 16.637], [-11.145, -8.654, 16.634], [-9.35, -10.662, 16.716], [-13.326, -10.661, 16.74], [-6.8, -2.967, 18.652], [-10.787, -2.967, 18.652], [-8.926, -4.889, 18.652], [-7.064, -6.81, 18.652], [-12.914, -4.889, 18.652], [-11.052, -6.81, 18.652], [-9.191, -8.732, 18.652], [-7.329, -10.653, 18.652], [-13.178, -8.732, 18.652], [-11.317, -10.653, 18.652], [-8.661, -1.046, 18.652], [-12.649, -1.046, 18.652], [-6.667, -1.046, 20.615], [-10.655, -1.046, 20.615], [-8.794, -2.967, 20.615], [-6.932, -4.889, 20.615], [-12.781, -2.967, 20.615], [-10.92, -4.889, 20.615], [-9.058, -6.81, 20.615], [-7.197, -8.732, 20.615], [-13.046, -6.81, 20.615], [-11.184, -8.732, 20.615], [-9.323, -10.653, 20.615], [-13.311, -10.653, 20.615]]}, "structure_relaxed_by_DFT": {"cell_angstrom": [[-7.975, 0.0, 0.0], [-0.794, -11.529, 0.0], [0.0, 0.0, 26.115]], "elements": ["O", "O", "O", "O", "O", "O", "In", "In", "In", "In", "In", "In", "In", "In", "O", "O", "O", "O", "O", "O", "O", "O", "O", "O", "O", "O", "In", "In", "In", "In", "In", "In", "In", "In", "O", "O", "O", "O", "O", "O", "O", "O", "O", "O", "O", "O", "In", "In", "In", "In", "In", "In", "In", "In", "O", "O", "O", "O", "O", "O", "Pt", "Pt", "Pt", "Pt", "Pt", "Pt", "Pt", "Pt", "Pt", "Pt", "Pt", "Pt", "Pt", "Pt", "Pt", "Pt", "Pt", "Pt", "Pt", "Pt", "Pt", "Pt", "Pt", "Pt", "Pt", "Pt", "Pt", "Pt", "Pt", "Pt", "Pt", "Pt", "Pt", "Pt", "Pt", "Pt", "Pt", "Pt", "Pt", "Pt", "Pt", "Pt", "Pt", "Pt", "Pt", "Pt", "Pt", "Pt"], "positions_angstrom": [[-3.454, -5.822, 5.5], [-3.057, -0.058, 5.5], [-5.086, -3.127, 5.596], [-5.483, -8.891, 5.596], [-7.729, -1.881, 5.654], [-8.126, -7.645, 5.654], [-3.36, -3.998, 6.477], [-3.757, -9.762, 6.477], [-1.286, -0.846, 6.415], [-1.683, -6.61, 6.415], [-4.784, -1.184, 6.22], [-5.181, -6.949, 6.22], [-7.089, -3.662, 6.447], [-7.486, -9.426, 6.447], [-3.059, -2.055, 7.247], [-3.456, -7.819, 7.247], [-1.174, -4.437, 6.888], [-1.571, -10.202, 6.888], [-6.25, -5.526, 7.271], [-6.647, -11.291, 7.271], [-6.17, -2.822, 8.182], [-6.567, -8.587, 8.182], [-0.895, -0.872, 8.562], [-1.292, -6.637, 8.562], [-3.508, -4.905, 8.458], [-3.905, -10.669, 8.458], [-6.923, -1.238, 9.194], [-7.32, -7.002, 9.194], [-5.437, -4.527, 9.194], [-5.834, -10.291, 9.194], [-1.45, -4.527, 9.194], [-1.847, -10.291, 9.194], [-2.935, -1.238, 9.194], [-3.333, -7.002, 9.194], [-7.46, -4.835, 9.831], [-7.87, -10.639, 9.935], [-4.867, -0.944, 9.943], [-5.271, -6.667, 9.989], [-2.058, -2.872, 10.243], [-2.667, -8.698, 10.332], [-2.431, -5.871, 10.84], [-2.015, -0.104, 10.952], [-5.182, -4.053, 11.279], [-5.625, -9.605, 11.212], [-7.17, -1.507, 11.361], [-7.646, -7.1, 11.328], [-3.196, -4.669, 12.322], [-3.809, -10.32, 12.201], [-1.224, -1.881, 11.999], [-1.632, -7.586, 11.88], [-5.127, -2.034, 11.848], [-5.675, -7.62, 11.871], [-7.146, -4.825, 11.918], [-7.514, -10.809, 12.064], [-3.206, -2.579, 12.643], [-4.065, -8.141, 13.097], [-0.953, -4.098, 12.591], [-1.195, -9.549, 12.545], [-6.01, -5.975, 13.268], [-5.593, -11.708, 12.73], [-6.715, -2.948, 14.623], [-10.666, -2.795, 14.672], [-8.904, -4.906, 14.598], [-7.198, -6.966, 14.692], [-12.759, -4.848, 14.594], [-10.8, -6.71, 14.146], [-9.287, -8.881, 14.531], [-7.398, -10.705, 14.801], [-13.3, -8.876, 14.688], [-11.316, -10.702, 14.789], [-8.606, -1.036, 14.553], [-12.708, -1.026, 14.661], [-6.711, -1.098, 16.664], [-10.653, -1.06, 16.681], [-8.795, -2.994, 16.587], [-6.893, -4.905, 16.568], [-12.758, -2.944, 16.578], [-10.928, -4.894, 16.582], [-9.09, -6.802, 16.545], [-7.209, -8.727, 16.641], [-12.998, -6.814, 16.558], [-11.144, -8.664, 16.566], [-9.348, -10.668, 16.659], [-13.32, -10.667, 16.681], [-6.8, -2.973, 18.559], [-10.788, -2.973, 18.559], [-8.926, -4.894, 18.559], [-7.065, -6.816, 18.559], [-12.914, -4.894, 18.559], [-11.053, -6.816, 18.559], [-9.191, -8.738, 18.559], [-7.33, -10.659, 18.559], [-13.179, -8.738, 18.559], [-11.318, -10.659, 18.559], [-8.662, -1.051, 18.559], [-12.649, -1.051, 18.559], [-6.668, -1.051, 20.522], [-10.656, -1.051, 20.522], [-8.794, -2.973, 20.522], [-6.933, -4.894, 20.522], [-12.782, -2.973, 20.522], [-10.92, -4.894, 20.522], [-9.059, -6.816, 20.522], [-7.197, -8.737, 20.522], [-13.047, -6.816, 20.522], [-11.185, -8.737, 20.522], [-9.324, -10.659, 20.522], [-13.311, -10.659, 20.522]]}, "notes_on_the_results": {"known_limit": "The size of a negative barrier is unsure. Such a value says only that this method finds no barrier, with r²SCAN+rVV10's Fermi level above even HSE06's bulk conduction edge. Electrons can then enter the ceramic and bend its bands over 1 to 3 nm, so the value depends on the depth at which it's read, which here is the middle of a thin slab. On TiO₂ and titanates, and less so on NaTaO₃ and WO₃, a negative value may come more from the line-up than from bending, as it depends on which atoms place the edge. Which atoms place the edge correctly wasn't established.", "warnings": ["The ceramic's top, from which the height is taken, is at its highest O, and 0.39 Å above the bare face's. Of the atoms in its outer 1 Å, 2 of 6 O have risen by 0.33 to 0.40 Å, 1 of 8 In has risen by 0.17 Å and 3 of 6 O have sunk by 0.13 to 0.15 Å. The rest have kept their heights within 0.1 Å."]}, "run_times": ["search of a film's placings with PET-MAD (108 atoms): 107 s on 16 vCPUs (AMD EPYC).", "r²SCAN+rVV10 relaxation of a slab, 5 runs (48 to 108 atoms): 38 to 558 s each on 16 vCPUs (AMD EPYC, Intel Xeon).", "r²SCAN+rVV10 levels of a slab (108 atoms): 51 s on 16 vCPUs (AMD EPYC)."]}